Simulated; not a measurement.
{"formula": "Na2LiRhCl6", "space_group": "R3", "property": "effective masses", "method": {"name": "r²SCAN without spin–orbit coupling or phonons, as the bare bands' conductivity masses, averaged over each edge's carriers at 300 K", "program": "The DFT code and BoltzTraP2 26.3.1"}, "notes": ["A carrier's mass is the harmonic mean over directions.", "The distance to the next band is the least at one k-point, among the states within 0.1 eV of the edge.", "Coordinates of k are in the reciprocal axes of the conventional cell.", "The remaining notes are on the crystal's structure and ground state.", "In our tests on compounds of Rh, Ir, Pd, Pt or Au with oxygen or a halogen, the gap in r²SCAN was typically 30 to 50% narrower than HSE06's, which may itself be too wide."], "caution": "Some of these results are doubtful; see the notes after them.", "structure": {"cell": {"a": 6.438, "c": 19.758}, "sites": [["Na", "3a", 0, 0, 0], ["Na", "3a", 0, 0, 0.4932], ["Li", "3a", 0, 0, 0.17], ["Rh", "3a", 0, 0, 0.8261], ["Cl", "9b", 0.0112, 0.7093, 0.897], ["Cl", "9b", 0.0168, 0.3101, 0.7579]], "relaxed_in": "r²SCAN", "starting_structure": "a calculated one from the Alexandria database"}, "values": {"electron_mass_mₑ": 12, "electron_masses_by_direction_mₑ": {"in the ab plane": 13, "along c": 11}, "electron_density_of_states_mass_mₑ": 18, "effective_density_of_conduction_states_at_300_K_per_cm3": 1.9e+21, "conduction_bottom_at": "near k = (0.14, 0.31, 0.99)", "distance_to_the_next_conduction_band_eV": 0.02, "hole_mass_mₑ": 7.0, "hole_masses_by_direction_mₑ": {"in the ab plane": 6.3, "along c": 9.0}, "hole_density_of_states_mass_mₑ": 17, "effective_density_of_valence_states_at_300_K_per_cm3": 1.7e+21, "valence_top_at": "zone-boundary point k = (0.5, 0, 0.5)", "distance_to_the_next_valence_band_eV": 0.0}, "ground_state": {"method": "r²SCAN", "program": "dft", "energy_above_hull_meV_per_atom": 19, "magnetic_order": "none"}, "notes_on_the_results": {"notes": ["The valence band comes within 0.02 eV of its top at a point near k = (0.14, 0.31, 0.99) too."], "on_the_method": {"known_error": "We have no test on bands as narrow as its electrons' and holes', whose masses depend strongly on the functional, and whose real carriers often hop as small polarons."}}, "run_times": {"this_property": ["r²SCAN single point with band energies, 2 runs (10 atoms, 50 k-points): 9 s (bands at 1 k-point) and 29 s (bands at 43 k-points) on 4 vCPUs (Intel Xeon).", "r²SCAN single point with band energies, 4 runs (10 atoms, 50 k-points): from 11 s (bands at 196 k-points) to 24 s (bands at 320 k-points) on 16 vCPUs, summing to 61 s.", "BoltzTraP2, band interpolation and Boltzmann transport (10 atoms, 5 bands, 488 irreducible k-points): 5 s on 4 vCPUs (AMD EPYC).", "Together these used 19 vCPU-minutes."]}}